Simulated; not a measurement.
{"formula": "MgRh6Zn5", "space_group": "Immm", "property": "Bader charges", "method": {"name": "r²SCAN, with Bader's analysis of the density", "program": "our DFT code", "known_error": "In our tests on over 100 crystals, our DFT code's and VASP's mean charges of an element differed by 0.01 e in the median, and by about 0.3 e at most, in perchlorates, where our DFT code's match a calculation with all the electrons."}, "notes": ["Sites are numbered by element in the order of the structure's list, and are given only where an element's atoms differ by 0.05 e or more.", "A Bader charge is not an oxidation state: in a salt it's usually smaller, and in an alloy it also counts how the atoms share the space.", "Our own script averages the atoms' charges, and gives any maximum of the density on a bond between two like atoms of a non-metal or metalloid to those atoms.", "Electrons between the atoms, as in an electride, count as an atom's unless the density has a maximum there."], "values": {"mean_charges_e": {"Mg": 1.6, "Rh": -0.62, "Zn": 0.43}, "charges_of_unlike_sites_e": {"Rh1": -0.72, "Rh2": -0.57, "Zn1": 0.42, "Zn2": 0.45, "Zn3": 0.4}, "mean_basin_volumes_Å3": {"Mg": 4.9, "Rh": 17.3, "Zn": 10.7}}, "structure": {"cell": {"a": 4.244, "b": 6.006, "c": 12.724}, "sites": [["Mg", "2a", 0, 0, 0], ["Rh", "4h", 0, 0.2409, 0.5], ["Rh", "8l", 0, 0.2546, 0.1696], ["Zn", "2d", 0.5, 0, 0.5], ["Zn", "4i", 0, 0, 0.3323], ["Zn", "4j", 0.5, 0, 0.1626]], "relaxed_in": "r²SCAN", "starting_structure": "a calculated one from the Alexandria database"}, "ground_state": {"method": "r²SCAN", "program": "our DFT code", "energy_above_hull_meV_per_atom": 0, "magnetic_order": "none"}, "run_times": {"this_property": ["Our DFT code, r²SCAN single point with Bader charges (12 atoms, 540 k-points): 81 s on 4 vCPUs (Intel Xeon)."]}}